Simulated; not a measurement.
{"formula": "Cs3Y(PO4)2", "space_group": "P2_1", "property": "point defect", "of": {"defect": "C on O's site", "site": ["O", "2a", 0.2795, 0.1238, 0.5238]}, "method": {"name": "r²SCAN supercell at one k-point, searched from several starting structures in PBEsol, corrected for its size, and set against HSE06's band edges", "program": "VASP 6.6.1, with our DFT code for the band edges and the permittivity, and pydefect 0.10.1 for the correction", "known_error": "Twenty-four acceptors' levels were 0.26 eV from measured ones on average, and mostly too deep; formation energies were 0.5 eV off for Schottky and Frenkel pairs, nearly all in halides, and a like calculation of neutral oxygen vacancies was 0.8 eV off."}, "notes": ["Charges from +4 to −2 were calculated, in a supercell of 56 atoms whose images lie 10.3 Å apart. There, at one mean-value k-point, away from Γ, VASP relaxed 25 defect structures with PBEsol, and then, with r²SCAN, the best at each charge that the defect held. A relaxation stops, often at its first step in the second functional, once it is predicted to gain under 4 meV more in the first or 8 meV in the second, and that gain is counted. One that runs out of steps may have up to 50 meV left. The size correction (after Kumagai and Oba) uses a static permittivity of 7.4 to 8.8 by axis. Of three sites it is on the one that is lowest at a charge of −2, by 0.03 and 0.86 eV in PBEsol. Its other charges were started only there, and on another site its levels may differ. Of the 16 sites that O has, only three were calculated.", "Each charge's spin was chosen at a k-point that splits degenerate levels, and in PBEsol unless another came close there, so a higher one may be the true one. Only the nearest neighbours are listed, so longer bonds may be left out.", "The remaining notes are on the crystal's structure and ground state.", "The gap in r²SCAN is typically 20 to 30% too narrow, by our tests."], "caution": "Some of these results are doubtful; see the notes after them.", "structure": {"cell": {"a": 10.253, "b": 10.378, "c": 10.591, "beta": 107.64}, "sites": [["Cs", "2a", 0.0099, 0, 0.2952], ["Cs", "2a", 0.0315, 0.35, 0.1659], ["Cs", "2a", 0.2728, 0.0624, 0.0662], ["Cs", "2a", 0.2811, 0.4776, 0.5184], ["Cs", "2a", 0.332, 0.5965, 0.9572], ["Cs", "2a", 0.4768, 0.8974, 0.7207], ["Y", "2a", 0.1587, 0.1453, 0.6628], ["Y", "2a", 0.3428, 0.79, 0.3361], ["P", "2a", 0.0978, 0.6704, 0.1491], ["P", "2a", 0.1334, 0.7984, 0.5762], ["P", "2a", 0.3627, 0.1351, 0.4261], ["P", "2a", 0.3991, 0.2735, 0.8464], ["O", "2a", 0.0119, 0.2486, 0.4992], ["O", "2a", 0.0228, 0.1529, 0.7928], ["O", "2a", 0.0565, 0.616, 0.0089], ["O", "2a", 0.1149, 0.9369, 0.6248], ["O", "2a", 0.1422, 0.8146, 0.1547], ["O", "2a", 0.201, 0.7119, 0.6939], ["O", "2a", 0.2185, 0.8039, 0.4783], ["O", "2a", 0.2282, 0.6024, 0.2411], ["O", "2a", 0.2672, 0.3391, 0.7559], ["O", "2a", 0.2795, 0.1238, 0.5238], ["O", "2a", 0.2908, 0.2207, 0.3088], ["O", "2a", 0.3634, 0.1266, 0.8314], ["O", "2a", 0.3854, 0.9982, 0.3764], ["O", "2a", 0.434, 0.3152, 0.9904], ["O", "2a", 0.4785, 0.8002, 0.2072], ["O", "2a", 0.4942, 0.6908, 0.4988]], "relaxed_in": "r²SCAN", "starting_structure": "a measured one from the Crystallography Open Database"}, "values": {"stable_charges": null, "transition_levels": null, "formation_energy_with_fermi_level_at_valence_band_top_eV": null, "formation_energy_with_fermi_level_in_mid_gap_eV": null}, "ground_state": {"method": "r²SCAN", "program": "our DFT code", "energy_above_hull_meV_per_atom": 0, "magnetic_order": "none"}, "notes_on_the_results": {"notes": ["The band edges are HSE06's, by our DFT code, 6.3 eV apart. Aligned by the mean electrostatic potential, HSE06's valence-band top lies 0.81 eV below r²SCAN's, and its conduction-band bottom 0.16 eV above r²SCAN's, whose gap is 5.28 eV with the supercell's settings. Unless it is said below, a deep level stays put while those edges move, so its depth changes by that edge's shift.", "The defect's levels aren't settled, since at a charge of +4 the whole cell rearranged. Started from the same rearrangement, the perfect supercell gains nothing that matters in PBEsol, so the rearrangement is the defect's own, and reaches too far for this cell.", "The study goes on without counting those runs of the defect, so none of the numbers below is settled. That leaves no calculated state at a charge of +4, though one there may be stable. It may lie far lower, so any formation energy below may be far too high, and any charge beyond those that were calculated is a guess. As the Fermi level rises through the gap, the defect's charge goes from +3 to +2, then +1, then 0, then −1, then −2. (+3/+2) lies 0.83 eV above the valence-band top and 5.43 eV below the conduction-band bottom. (+2/+1) lies 2.11 eV above the valence-band top and 4.15 eV below the conduction-band bottom. (+1/0) lies 2.20 eV above the valence-band top and 4.06 eV below the conduction-band bottom. (0/−1) lies 4.24 eV above the valence-band top and 2.02 eV below the conduction-band bottom. (−1/−2) lies 4.73 eV above the valence-band top and 1.53 eV below the conduction-band bottom.", "At a charge of −2, it has 1 P at 1.66 Å and 2 Y at 2.31 to 2.45 Å, where O had 1 P at 1.53 Å and 1 Y at 2.20 Å, and lies 1.0 Å off the site, and one O atom has moved 0.9 Å away from the defect's site. At a charge of −1, with one unpaired electron and 71% of the atoms' spin on one C, it has 1 P at 1.70 Å and 1 Y at 2.44 Å, where O had 1 P at 1.53 Å and 1 Y at 2.20 Å, and lies 0.9 Å off the site, and one O atom has moved 0.9 Å away from the defect's site. At a charge of 0, with two unpaired electrons and 74% of the atoms' spin on one C, it has 1 P at 1.72 Å and 1 Y at 2.38 Å, where O had 1 P at 1.53 Å and 1 Y at 2.20 Å. At a charge of +1, with one unpaired electron and 67% of the atoms' spin on one C, it has 1 O at 1.46 Å and 1 Y at 2.32 Å, where O had 1 P at 1.53 Å and 1 Y at 2.20 Å (of which 1 P is now 1.78 Å away), and lies 0.6 Å off the site, and one O atom has moved 1.1 Å towards the defect's site. At a charge of +2, it has 1 O at 1.31 Å and 1 Y at 2.39 Å, where O had 1 P at 1.53 Å and 1 Y at 2.20 Å (of which 1 P is now 1.82 Å away), and lies 0.6 Å off the site, and one O atom has moved 1.1 Å towards the defect's site.", "Formation energy, not settled: 4.08 eV with the Fermi level in mid-gap (−1.07 eV at the valence-band top and 0.53 eV at the conduction-band bottom), under the conditions of growth that favour the defect most, with chemical potentials, counted from the elements at 0 K, of 0.00 eV for C and −4.02 eV for O, in equilibrium with elemental C, solid Cs₃PO₄ from the Materials Project, solid Cs₂P₃ from the Materials Project and solid Y₂O₃ from the Materials Project. Where the energy is below zero, the defect would form until it had moved the Fermi level.", "At a charge of +1 the defect can capture an electron from the conduction-band bottom, which frees 4.06 eV. Its luminescence isn't settled, since with the atoms held the charge of 0 didn't stay on the defect, so these numbers are only for information. The atoms then move, by 13.1 amu^½ Å in mass-weighted distance, and give 4.24 eV to phonons, which is more than that, so it gives off no light. Of that relaxation, 0.37 eV is the correction for the cell's size, mostly for the ions' polarisation beyond it. The motion and its forces are only those within the cell. By the forces that set off that motion, the phonons' mean energy is 4 meV, and so the Huang–Rhys factor is 980. The two states' parabolas cross 0.00 eV up, which is the classical barrier to capture without light. Any error in HSE06's gap passes into these energies.", "At a charge of +4 at least one starting structure didn't settle, or rearranged the whole cell, and is left out.", "These further numbers aren't settled. A state at a charge of +4 isn't counted, since the whole cell rearranged. If it is counted, then by r²SCAN's own states, at +4, +3, +2, +1, 0, −1 and −2, (+4/+2) lies 1.25 eV above the valence-band top."]}, "run_times": {"this_property": ["Our DFT code, r²SCAN single point (56 atoms, 12 k-points): 16 s on 16 vCPUs (AMD EPYC).", "Our DFT code, HSE06 single point with band energies (56 atoms, 6 k-points, bands at 1 k-point): 6.7 min on 32 vCPUs (Intel Xeon).", "Our DFT code, r²SCAN single point with band energies (56 atoms, 3×3×3 k-mesh, bands at 4 k-points): 20 s on 16 vCPUs (AMD EPYC).", "Our DFT code, r²SCAN DFPT Γ-point phonons, permittivity and Born charges with their ground state (56 atoms, 12 k-points, further k-points of its own for the field's response): 5.5 min on 16 vCPUs (AMD EPYC).", "pydefect, finite-size charge corrections, 27 runs: 2 to 3 s each on 4 vCPUs, summing to 62 s.", "Its runs, timed or not, include those on the perfect crystal, and any on an element, but not those behind its hull of competing phases."]}}